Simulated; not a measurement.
{"formula": "Ba2SnTaO6", "space_group": "I4/m", "property": "optical response and colour of a metal", "method": {"name": "r²SCAN", "program": "dft", "known_error": "In our tests on 21 metals, its reflectance near 633 nm missed the measured one by 4 percentage points in the median, but by 19 to 28 in copper, TiN and AuAl₂, and in an earlier test by 38 in VN."}, "notes": ["The spectrum is that of independent particles, without local fields or spin–orbit coupling. The free electrons' damping isn't calculated, but taken as 0.1 eV. The transitions between bands are smeared by 0.1 eV, and their lifetimes, which would smooth peaks and dips, are left out.", "A reflectance is a flat surface's at normal incidence, and the colour is that of its mirror reflection in daylight. They and ε are means over polarisations. The film is free-standing and has that mean ε, and the sunlight is AM1.5G. The sphere is far smaller than the wavelength, and a value for a range is a mean over photon energy.", "The lowest plasmon is taken as the first energy at which ε₁ rises through zero with an ε₂ under 2, or under 5 if that zero is sharp. The strongest peak of energy loss can lie far higher."], "structure": {"cell": {"a": 5.94, "c": 8.459}, "sites": [["Ba", "4d", 0, 0.5, 0.25], ["Sn", "2a", 0, 0, 0], ["Ta", "2b", 0, 0, 0.5], ["O", "4e", 0, 0, 0.2642], ["O", "8h", 0.2365, 0.2919, 0]], "relaxed_in": "r²SCAN", "starting_structure": "a calculated one from the Alexandria database"}, "values": {"unscreened_plasma_energy_of_free_electrons_eV": 2.82, "polarisation_of_plasmon_and_onset": "none, as they are those of the mean ε", "lowest_plasmon_eV": 1.24, "interband_onset_eV": 3.78, "width_of_clear_window_above_plasmon_eV": 2.54, "reflectance_percent": {"450 nm": 13, "550 nm": 9, "633 nm": 6, "650 nm": 6}, "permittivity_at_633_nm": {"ε1": 2.6, "ε2": 0.56}, "interband_ε2": {"0.5 eV": 0.0, "0.75 eV": 0.0, "1 eV": 0.0, "1.25 eV": 0.0, "1.5 eV": 0.29, "2 eV": 0.37, "3 eV": 0.51, "5 eV": 0.9}, "colour_CIELAB": {"L*": 35, "a*": -3, "b*": -12, "C*": 12}, "sunlight_absorbed_by_an_opaque_piece_percent": 75, "daylight_through_a_10_nm_film_percent": 96, "width_of_hyperbolic_range_eV": 0.0, "absorption_of_a_small_sphere_in_water_um2_per_um3": {"400 to 700 nm": 2.0, "700 to 1350 nm": 17}, "mean_interband_ε2_from_800_to_2500_nm": 0.04}, "ground_state": {"method": "r²SCAN", "program": "dft", "energy_above_hull_meV_per_atom": 136, "magnetic_order": "none"}, "notes_on_the_results": {"notes": ["The free electrons' plasma energy is 2.82 eV (2.8 across c and 2.9 along c). With the transitions between bands, the lowest plasmon lies at 1.24 eV, where the mean ε₁ rises through zero and ε₂, with the free electrons' part, is 0.41. By axis, the lowest plasmons are: 1.23 eV across c and 1.27 eV along c.", "Up to 8 eV, the mean ε₂ of the transitions between bands has local peaks of 0.72 at 1.8 eV, 0.60 at 2.9 eV, 3.0 at 4.2 eV and 8.3 at 6.0 eV. It first reaches 1 at 3.78 eV. It stays under 1 from the plasmon up to 3.78 eV, which is a clear window of 2.54 eV.", "Between 0.5 and 5 eV, a small sphere of it in water absorbs with its most prominent peak at 0.97 eV, where its cross-section for each volume is 110 μm² per μm³ and ε is −3.7 + 0.89i for the polarisation that absorbs most. The sphere's plasmon needs ε₁ near −3.5 and a small ε₂."]}, "run_times": {"this_property": ["r²SCAN single point with independent-particle optics (10 atoms, 400 k-points, 200-point k-mesh for the optics, 103 bands, k·p interpolation between the k-points): 44 s on 4 vCPUs (AMD EPYC)."]}}